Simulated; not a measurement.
{"formula": "MnAl2O4", "space_group": "Fd-3m", "property": "lattice thermal conductivity", "of": {"temperature_K": 300}, "method": {"name": "the phonons' Boltzmann equation with three-phonon, four-phonon and isotope scattering but none by spins, and wave-like tunnelling between branches, on forces from r²SCAN+U", "program": "The DFT code, phono3py 4.13 and FourPhonon 1.3, with our own scripts for the force constants", "known_error": "In our test of r²SCAN near 300 K on 44 crystals that are bonded in three dimensions, it lay typically 13% above single crystals' measured values and 50% above polycrystals', and one in ten was off by a factor of 2. None of those was a metal or a magnet, or held hydrogen."}, "notes": ["The crystal is taken as perfectly ordered, and any mixing of its elements on one kind of site, as in a solid solution, would usually lower the conductivity, and greatly if their masses differ widely.", "The conductivity is a mean over directions, for the perfect lattice as it is at 0 K, whether or not that survives to this temperature.", "The force constants were fitted to the forces in 44 randomly displaced supercells, with Born charges found by perturbation theory with PBEsol+U, on the crystal as relaxed in that, with a U of 3.9 eV on Mn.", "The forces are those of the antiferromagnetic state that was calculated, at 0 K. Heat that the spins carry is left out, and so is their scattering of phonons. That scattering would lower the lattice's part, above all where the spins are disordered. In our test at 300 K, MnF₂, MnO and MnTe, and NiO and Fe₂O₃ with a U, came out at 0.7 to 1.4 times their measured conductivities, but Cr₂O₃ at 3.4 times.", "The strongest bonds set the cubic forces' share, which says little of a loosely held atom.", "The carriers' medians are weighted by the heat that each mode carries, and that of the free path needn't be the product of the other two. These medians follow whichever modes still carry the heat, so more scattering can raise them.", "Branches are counted from the lowest at each wavevector.", "The phonons' mesh has 729 wavevectors, and a listed mode's share of the heat is that of all its equivalent wavevectors together. The modes nearest Γ also stand for the longer waves that the mesh misses, so their shares, and those of the lowest frequencies, depend on the mesh.", "Tunnelling between branches is in the conductivity, and is left out of the shares of the heat and of the medians.", "The grains' walls are taken to scatter every phonon.", "The heat capacity and the diffusivity too are the vibrations' alone.", "Wavevectors q are in the reciprocal axes of the conventional cell.", "The remaining notes are on the crystal's structure and ground state.", "In our tests on oxides of divalent Mn or Ni, the gap in r²SCAN with a U was mostly too narrow, by up to 1.8 eV.", "r²SCAN+U can choose the wrong magnetic order, or give one to a crystal that really has none."], "structure": {"origin_choice": 2, "cell": {"a": 8.209}, "sites": [["Mn", "8a", 0.125, 0.125, 0.125], ["Al", "16d", 0.5, 0.5, 0.5], ["O", "32e", 0.2665, 0.2665, 0.2665]], "relaxed_in": "r²SCAN+U (U = 1.7 eV on Mn)", "starting_structure": "a calculated one from the Materials Project"}, "values": {"conductivity_W_per_m_K": 19, "isotopically_pure_conductivity_W_per_m_K": 19, "conductivity_in_100_nm_grains_W_per_m_K": 11, "frequency_below_which_heat_is_carried_in_100_nm_grains_cm-1": {"50%": 125, "90%": 388}, "percent_of_heat_by_the_lowest_three_branches_in_100_nm_grains": 66, "lattice_thermal_diffusivity_mm2_per_s": 6.5, "isochoric_heat_capacity_MJ_per_m3_K": 2.9, "heat_carriers": {"median_free_path_nm": 58, "median_speed_km_per_s": 4.1, "median_lifetime_ps": 11, "percent_of_heat_capacity_that_carries_half_the_heat": 1.1}, "frequency_below_which_heat_is_carried_cm-1": {"50%": 104, "90%": 317}, "percent_of_heat_by_frequency_cm-1": {"0 to 50": 15, "50 to 100": 31, "100 to 150": 30, "150 to 200": 5, "200 to 250": 2, "250 to 300": 6, "300 to 350": 4, "350 to 400": 1, "400 to 450": 2, "over 450": 4}, "percent_of_heat_by_branch": {"1": 25, "2": 30, "3": 25, "4": 1, "5": 1, "6": 1, "7 to 42": 18}, "modes_that_carry_the_most_heat": [{"branch": 3, "at": "q = (1/9, 1/9, 1/9)", "equivalent_wavevectors": 8, "frequency_cm-1": 71, "speed_km_per_s": 8.9, "lifetime_ps": 33, "percent_of_heat": 8.4}, {"branch": 3, "at": "q = (2/9, 0, 0)", "equivalent_wavevectors": 6, "frequency_cm-1": 73, "speed_km_per_s": 7.9, "lifetime_ps": 29, "percent_of_heat": 4.2}, {"branch": 3, "at": "q = (1/3, 1/9, 1/9)", "equivalent_wavevectors": 24, "frequency_cm-1": 124, "speed_km_per_s": 7.4, "lifetime_ps": 11, "percent_of_heat": 4.1}, {"branch": 2, "at": "q = (1/9, 1/9, 1/9)", "equivalent_wavevectors": 8, "frequency_cm-1": 33, "speed_km_per_s": 4.1, "lifetime_ps": 74, "percent_of_heat": 4.0}, {"branch": 1, "at": "q = (1/9, 1/9, 1/9)", "equivalent_wavevectors": 8, "frequency_cm-1": 33, "speed_km_per_s": 4.1, "lifetime_ps": 74, "percent_of_heat": 4.0}, {"branch": 3, "at": "q = (2/9, 2/9, 0)", "equivalent_wavevectors": 12, "frequency_cm-1": 108, "speed_km_per_s": 7.6, "lifetime_ps": 15, "percent_of_heat": 3.2}, {"branch": 1, "at": "q = (1/3, 1/9, 1/9)", "equivalent_wavevectors": 24, "frequency_cm-1": 67, "speed_km_per_s": 4.8, "lifetime_ps": 18, "percent_of_heat": 3.0}, {"branch": 1, "at": "q = (2/9, 0, 0)", "equivalent_wavevectors": 6, "frequency_cm-1": 46, "speed_km_per_s": 4.9, "lifetime_ps": 52, "percent_of_heat": 2.9}], "heat_capacity_weighted_anharmonic_linewidth_percent_of_frequency": 1.1, "cubic_forces_at_classical_thermal_displacements_percent_of_harmonic": 12, "four_phonon_percent_of_heat_carrying_phonons_scattering": 3, "tunnelling_percent_of_conductivity": 4}, "ground_state": {"method": "r²SCAN+U", "program": "dft", "energy_above_hull_meV_per_atom": 0, "magnetic_order": "antiferromagnetic"}, "notes_on_the_results": {"notes": ["The conductivity would be 3% higher without four-phonon scattering, and unchanged in the relaxation-time approximation.", "Our own correction for the longest sound waves, which phono3py's mesh samples poorly, gives 13% of the conductivity.", "Tunnelling isn't calculated again for the mean values without four-phonon scattering, with one isotope of each element and in grains, but is held at 0.69 W/(m K).", "By the fitted force constants, the lowest optical mode at Γ is 201 cm⁻¹, with 91% of its kinetic energy on Mn; and the lowest mode of the waves that double the cell, at L, is 109 cm⁻¹, moving the atoms mostly across the wavevector, with 38% of its kinetic energy on Mn, 33% on O and 29% on Al.", "A separate calculation of its harmonic spectrum, by frozen waves, found no imaginary mode at its own wavevectors."]}, "run_times": {"this_property": ["Drawing of randomly displaced supercells: 2 s on 4 vCPUs (Intel Xeon).", "r²SCAN+U single point, 48 runs (spin-polarised): from 9 s (42 atoms, 9 k-points) to 34 s (70 atoms, 12 k-points) on 16 vCPUs (AMD EPYC), summing to 15 min.", "PBEsol+U single point, 2 runs (14 atoms, spin-polarised): 8 s (4×4×4 k-mesh) and 10 s (7×7×7 k-mesh) on 4 vCPUs (AMD EPYC).", "PBEsol+U relaxation (14 atoms, 4×4×4 k-mesh, spin-polarised, 5 steps): 12 s on 4 vCPUs (AMD EPYC).", "PBEsol+U single point with band energies, 3 runs (14 atoms, 7×7×7 k-mesh, spin-polarised): from 12 s (bands at 9 k-points) to 14 s (bands at 32 k-points) on 4 vCPUs (AMD EPYC), summing to 39 s.", "PBEsol+U DFPT permittivity and Born charges with their ground state (14 atoms, 4×4×4 k-mesh, 4×4×4 k-mesh for the field's response in a reduced basis, 8×8×8 k-mesh for the sum of the electric susceptibility, spin-polarised): 2.0 min on 4 vCPUs (AMD EPYC).", "phono3py and FourPhonon, phonon Boltzmann transport with three-phonon scattering and randomly sampled four-phonon processes, after a fit of force constants to given forces (14 atoms, 729 three-phonon q-points): 89 s on 16 vCPUs (Intel Xeon).", "Together these used 4.5 vCPU-hours."]}}